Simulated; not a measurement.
{"formula": "C2H6ClN3OS", "space_group": "P2_1/c", "property": "spin–orbit splittings at the band edges", "method": {"name": "r²SCAN with spin–orbit coupling", "program": "dft", "known_error": "In our tests on 11 semiconductors with no atom heavier than tellurium, r²SCAN's split-off energies were typically 5% under the measured ones (in Carrier and Wei, arXiv:cond-mat/0403409), while its gaps are usually too narrow, and its spin splittings have had only one test against measurement (Sakano et al., arXiv:1205.3005)."}, "notes": ["The bands, and so the gap, were made self-consistent with spin–orbit coupling, with no atom moved.", "The crystal has an inversion, which with time reversal keeps every level twofold, so no band's spins are split.", "Coordinates of k are in the reciprocal axes of the conventional cell.", "The remaining notes are on the crystal's structure and ground state.", "In a crystal of molecules, the gap in r²SCAN+rVV10 was typically 35 to 45% narrower than by G₀W₀ in our tests."], "values": {"r²SCAN_gap_without_the_coupling_eV": 3.9, "r²SCAN_gap_with_the_coupling_eV": 3.9, "valence_top_at": "zone-boundary point k = (0.5, 0, 0)", "conduction_bottom_at": "near k = (0, 0.29, 0)", "valence_spin_splitting_meV": 0, "valence_spin_splitting_coefficient_α_eV_Å": 0, "conduction_spin_splitting_meV": 0, "conduction_spin_splitting_coefficient_α_eV_Å": 0}, "structure": {"cell": {"a": 4.923, "b": 8.693, "c": 14.036, "beta": 97.53}, "sites": [["C", "4e", 0.0176, 0.211, 0.0517], ["C", "4e", 0.1296, 0.5339, 0.334], ["H", "4e", 0.0442, 0.1727, 0.429], ["H", "4e", 0.1592, 0.0344, 0.7718], ["H", "4e", 0.2932, 0.1259, 0.5278], ["H", "4e", 0.3155, 0.6394, 0.5453], ["H", "4e", 0.3321, 0.6912, 0.7203], ["H", "4e", 0.407, 0.6618, 0.1639], ["O", "4e", 0.2937, 0.745, 0.6589], ["N", "4e", 0.1278, 0.1883, 0.4984], ["N", "4e", 0.2075, 0.6284, 0.4777], ["N", "4e", 0.2932, 0.529, 0.4133], ["S", "4e", 0.1441, 0.1602, 0.1681], ["Cl", "4e", 0.3942, 0.5509, 0.8509]], "relaxed_in": "r²SCAN+rVV10", "starting_structure": "a measured one from the Crystallography Open Database"}, "ground_state": {"method": "r²SCAN+rVV10", "program": "dft", "energy_above_hull_meV_per_atom": 189, "magnetic_order": "none"}, "notes_on_the_results": {"notes": ["Without the coupling, neither edge is a threefold level that lies clear of the other bands, so no split-off energy is given."]}, "run_times": {"this_property": ["r²SCAN single point, 2 runs (56 atoms): 8 s (16 k-points) and 15 s (72 k-points) on 16 vCPUs (Intel Xeon).", "r²SCAN single point with band energies, 3 runs (56 atoms, 16 k-points): from 12 s (bands at 10 k-points) to 27 s (bands at 67 k-points) on 16 vCPUs (Intel Xeon), summing to 60 s.", "r²SCAN+SOC single point with band energies (56 atoms, 16 k-points, with a search for the band edges over many further k-points): 17 s on 16 vCPUs (Intel Xeon).", "Together these used 27 vCPU-minutes."]}}